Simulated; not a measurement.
{"formula": "Hf2FeAl", "space_group": "P4/mmm", "property": "relaxed structure and formation energy", "method": {"name": "r²SCAN", "program": "dft", "known_error": "On magnetic metals in our tests, it missed measured formation enthalpies by 0.08 eV per atom and volumes by 2% on average. Its competing phases and elements may have used any of our builds. Put on one zero, their energies agreed within 0.13 meV per atom in nine of ten, but about one magnetic run in fifty ended in another state."}, "notes": ["A learned potential took the relaxation's first steps, and DFT finished it. No distortion of lower symmetry was looked for, except any that an order of spins or orbitals brings, so the crystal may be unstable against one.", "The values with spin–orbit coupling rest on a further run, with no atom moved and the spins started along c. All the others leave it out.", "The hull is built from a list of measured and predicted phases of these elements, in the same method. Most of those were relaxed by a learned potential and then loosely by DFT, which in a few left the potential's cell as it was.", "In our tests the cohesive energies of 22 transition metals missed by 0.4 eV per atom on average, and a compound carries its elements' errors in proportion.", "The states at the Fermi level are averaged over about 0.1 eV.", "The formation energy is relative to hcp Hf, ferromagnetic bcc Fe and fcc Al.", "Our list of phases has no other structure of this formula, so none was compared.", "r²SCAN puts the magnetic metals Cr, Fe and Co too low in energy beside many of their compounds, so one that has been made can seem unstable, most of all where that element is among its competing phases. In our tests, the formation energies of CoSb, Co₂P, Zr₂Co, HfCo₂, FeGe, FeSi and Cr₃Si lay about 0.1 to 0.2 eV per atom above measured ones, but those of Pt's alloys with Cr or Fe (CrPt₃, FePt, FePt₃ and Fe₃Pt) lay about as far below.", "r²SCAN can give a metal moments that are too large, or that the real one lacks, and can choose the wrong order."], "structure": {"cell": {"a": 3.255, "c": 6.547}, "sites": [["Hf", "2g", 0, 0, 0.229], ["Fe", "1c", 0.5, 0.5, 0], ["Al", "1d", 0.5, 0.5, 0.5]], "relaxed_in": "r²SCAN", "before_relaxation": {"source": "a calculated one from the Alexandria database", "space_group": "P4/mmm", "cell": {"a": 3.227, "c": 6.681}, "sites": [["Hf", "2g", 0, 0, 0.2263], ["Fe", "1c", 0.5, 0.5, 0], ["Al", "1d", 0.5, 0.5, 0.5]]}}, "values": {"formation_energy_eV_per_atom": -0.268, "energy_above_hull_meV_per_atom": 88, "cohesive_energy_eV_per_atom": 5.51, "band_gap_eV": 0.0, "states_at_fermi_level_per_eV_per_atom": 0.49, "unenhanced_sommerfeld_coefficient_mJ_per_K2_per_mol_of_atoms": 1.15, "density_g_per_cm3": 10.53, "volume_Å3_per_atom": 17.35, "magnetic_order": "antiferromagnetic", "kind_of_order_is_decided_in_this_method": true, "net_moment_μB_per_formula_unit": 0.0, "formation_energy_with_spin_orbit_eV_per_atom": -0.274, "band_gap_with_spin_orbit_eV": 0.0, "states_at_fermi_level_with_spin_orbit_per_eV_per_atom": 0.49, "dimensions_of_bonding": 3, "is_polar": false, "nearest_neighbours_Å": {"Hf–Fe": 2.75, "Hf–Al": 2.91}, "neighbours": {"Hf": "4 Fe at 2.75 Å, 4 Al at 2.91 Å and 6 Hf (1 at 3.00, 4 at 3.26 and 1 at 3.55 Å)", "Fe": "8 Hf at 2.75 Å, 4 Fe at 3.26 Å and 2 Al at 3.27 Å", "Al": "8 Hf at 2.91 Å, 4 Al at 3.26 Å and 2 Fe at 3.27 Å"}, "lowest_mixture_of_other_formulas": [{"formula": "Hf4Al3", "space_group": "P6/mmm", "share_of_atoms": 0.583, "formation_energy_eV_per_atom": -0.446, "structure_is_from": "the Materials Project"}, {"formula": "HfFe2", "space_group": "Fd-3m", "share_of_atoms": 0.375, "formation_energy_eV_per_atom": -0.256, "structure_is_from": "the Materials Project"}, {"formula": "Hf", "share_of_atoms": 0.042}], "energy_above_that_mixture_meV_per_atom": 88}, "run_times": {"relaxation_and_ground_state": ["The learned potential PET-OMat, first guess at the structure, which DFT may not use (4 atoms): 16 s on 4 vCPUs (Intel Xeon).", "r²SCAN single point, 13 runs: from 5 s (4 atoms, 576 k-points, light settings) to 53 s (8 atoms, 288 k-points, spin-polarised, light settings) on 4 vCPUs, summing to 4.5 min.", "r²SCAN single point, 3 runs (spin-polarised): from 11 s (16 atoms, 144 k-points, light settings) to 14 s (16 atoms, 180 k-points, light settings) on 16 vCPUs, summing to 37 s.", "r²SCAN relaxation (4 atoms, 512 k-points, spin-polarised, 6 steps): 27 s on 4 vCPUs (Intel Xeon).", "r²SCAN relaxation, 2 runs (spin-polarised): 15 s (8 atoms, 256 k-points, 5 steps) and 30 s (4 atoms, 3,072 k-points, 6 steps) on 16 vCPUs.", "r²SCAN single point (4 atoms, 512 k-points, spin-polarised, light settings): 30 s on 4 vCPUs (Intel Xeon).", "r²SCAN single point with band energies (8 atoms, 1,536 k-points, bands at 169 k-points, spin-polarised): 35 s on 16 vCPUs (Intel Xeon).", "r²SCAN single point with density of states (8 atoms, 243 k-points, 1,944-point k-mesh for the density of states, spin-polarised): 8 s on 16 vCPUs (AMD EPYC).", "r²SCAN+SOC single point with density of states (8 atoms, 243 k-points, 1,944-point k-mesh for the density of states): 36 s on 16 vCPUs (AMD EPYC).", "Together these used 66 vCPU-minutes."]}}